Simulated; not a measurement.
{"formula": "La3PSe2", "space_group": "C2/m", "property": "band gap", "method": {"name": "HSE06, without phonons or spin–orbit coupling", "program": "dft", "known_error": "In our tests HSE06 closed several narrow gaps, of up to 0.3 eV, and an optical one of 0.75 eV. A zero can also be false where the real crystal has a lower symmetry."}, "notes": ["The calculation keeps the crystal's symmetry, so it could miss a gap that needs orbitals or charges to order, or atoms to pair."], "caution": "The crystal's structure or ground state is in some doubt; see the notes after the results.", "values": {"band_gap_eV": 0.0}, "structure": {"cell": {"a": 7.415, "b": 12.847, "c": 7.463, "beta": 109.37}, "sites": [["La", "4i", 0.2639, 0, 0.7628], ["La", "8j", 0.249, 0.3285, 0.762], ["P", "4g", 0, 0.3331, 0], ["Se", "2a", 0, 0, 0], ["Se", "2d", 0, 0.5, 0.5], ["Se", "4h", 0, 0.1642, 0.5]], "relaxed_in": "r²SCAN+rVV10", "starting_structure": "a guess, made by putting other elements into another crystal's structure, and relaxing or resizing it with learned potentials"}, "ground_state": {"method": "r²SCAN+rVV10", "program": "dft", "energy_above_hull_meV_per_atom": 0, "band_gap_eV": 0.0, "magnetic_order": "none"}, "notes_on_the_results": {"notes": ["The remaining notes are on the crystal's structure and ground state.", "Learned potentials relaxed some other structures of this formula and put them higher, and DFT didn't calculate them, so one may still be lower."]}, "run_times": {"this_property": ["HSE06 single point with band energies (12 atoms, 60 k-points, bands at 10 k-points): 47 s on 16 vCPUs (AMD EPYC)."]}}